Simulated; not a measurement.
{"material": "amorphous SiO₂/largely crystalline HfO₂ with an oxide layer of 75% La and 25% Ac", "family": "dipole layers between amorphous silica and largely crystalline hafnia", "design": {"dopant": "Ac", "codopant": "La", "share": 75}, "added_cations_1e14_per_cm2": {"Ac": 1.81, "La": 5.44}, "method": "Learned potentials made this structure. NEP89 quenched the two films, and PET-MAD relaxed them, and then, with every mass set to 25 u, melted the middle of the stack at 5000 K, held it at 3200 K for 4.5 ps, cooled it to 1400 K in 9 ps and then to 100 K, and relaxed it. r²SCAN at 500 eV (PAW, Γ point, dipole correction) then relaxed it for up to 12 steps, towards 0.12 eV/Å. Atoms tagged 0 stayed where the potentials put them, and those tagged 2 moved as one body. The undoped stacks' and crystalline oxides' values were calculated beforehand in the DFT code, with the same PAW files. A threshold shift is the vacuum step of a blank, which is the same stack with a layer of HfO₂, less this stack's.", "check_against_measurements": "This method missed its check: for six elements, differences between mean shifts were 0.32 V off, where 0.25 was allowed and predicting no change gives 0.44. That supports a large change's direction, and not its size. The other quantities are unchecked. No measured shift was compared for Ac.", "limits": "There is no silicon channel, gate metal or fixed charge, and the layer was put at the interface by hand. The potentials have no explicit long-range electrostatics. PET-MAD's energies favour large dipoles more than r²SCAN's do, so it probably exaggerates differences between layers. The slab's free faces can set its gap. The melt's height is fixed by an assumed volume for each oxide, which the added thickness mostly repeats.", "note": "This is one small glass. Its step scatters from glass to glass by 0.6 to 1.2 V, depending on the layer, so only the mean of many is a prediction. A state's shares are as the DFT code divides it among the atoms, and another division would give other shares.", "zero_of_the_shifts": "The blank only adds HfO₂ to HfO₂, which should shift nothing, yet its vacuum step lies 0.26 ± 0.05 V from that of the stack with no layer, for an unknown cause. So the zero of these shifts is unsure by about that much, and those from the blank were mostly more negative than the measured ones.", "threshold_shift_of_all_cells_V": {"mean": -0.598, "standard_error": 0.068, "cells": 128, "mean_from_the_stack_with_no_layer": -0.333}, "r2SCAN": {"vacuum_step_hafnia_less_silica_eV": 0.209, "slab_gap_eV": 3.804, "highest_filled_state_shares": {"O": 0.95, "Si": 0.0, "Hf": 0.05, "Ac": 0.0, "La": 0.0}, "lowest_empty_state_shares": {"O": 0.36, "Si": 0.07, "Hf": 0.0, "Ac": 0.0, "La": 0.56}, "threshold_shift_V": -1.504, "largest_force_left_eV_per_angstrom": 0.107, "dopants": {"Ac": {"effective_coordination_number": 4.82, "oxygen_bond_angstrom": 2.533, "share_of_its_oxygens_on_Si": 0.42, "share_of_its_oxygens_on_Hf": 0.58}, "La": {"effective_coordination_number": 4.34, "oxygen_bond_angstrom": 2.36, "share_of_its_oxygens_on_Si": 0.7, "share_of_its_oxygens_on_Hf": 0.25}}, "Si_O_Si_bridges": 40, "oxygens_on_one_Si": 16, "O_O_bonds": 0}, "structure_from_the_learned_potentials": {"cell_angstrom": [10.5, 10.5, 30.0], "elements": "O O Si O O O O Si O O O Si O O O Si O Si Si O O O O O O O Si O Si Si O O O Si O O Si O Si O Si O O O O Si O O Si O Si O O O O Si O O Si O O Si Si O O Si Si O Si Si O O O O Hf O O O O O O O O O Hf Hf O Hf Hf O O Hf O Hf O O O Hf O Hf Hf O O O O O O Hf Hf O O O Hf Hf O O Hf O Hf O O Hf O O O Hf O O O O Hf Hf O Hf O O O Hf O O O O Hf Hf O Ac La O O La La O Ac O O O O O O La La O O La", "tags": "10001001100001100100101100100110101011111001100111110011100001001111001122121112221222121112211211212121222122111212121122221221111222112111212111111111111111111111", "positions_angstrom": [[6.336, 9.234, 10.135], [10.329, 9.98, 5.709], [3.38, 1.358, 6.412], [6.757, 5.049, 8.606], [0.84, 9.337, 10.144], [6.169, 8.656, 5.909], [4.841, 9.188, 8.091], [8.161, 8.22, 16.192], [6.564, 4.847, 14.661], [3.032, 5.545, 5.484], [8.821, 7.913, 5.785], [7.364, 7.682, 6.452], [7.902, 3.769, 6.637], [8.256, 7.558, 10.614], [3.004, 2.31, 10.641], [0.332, 0.782, 6.527], [10.494, 8.426, 7.817], [4.069, 2.144, 9.456], [10.331, 9.633, 8.906], [9.469, 2.91, 8.633], [9.291, 4.414, 10.962], [4.723, 3.605, 9.233], [5.238, 5.561, 10.802], [5.203, 0.944, 9.793], [10.488, 4.592, 6.929], [1.016, 7.548, 5.518], [10.229, 3.473, 9.994], [3.54, 8.05, 6.146], [9.413, 3.357, 7.072], [7.848, 5.72, 14.244], [8.087, 9.399, 15.044], [0.295, 0.471, 8.131], [10.446, 2.134, 10.867], [10.304, 8.426, 6.187], [10.448, 0.084, 14.552], [1.853, 0.997, 6.092], [2.167, 9.118, 11.144], [9.074, 4.757, 13.714], [2.884, 4.362, 14.674], [2.23, 5.81, 15.102], [5.75, 3.66, 15.545], [9.912, 2.078, 6.205], [6.963, 6.157, 6.149], [6.827, 3.304, 10.7], [0.935, 4.509, 9.434], [3.625, 4.202, 6.25], [1.872, 6.428, 7.649], [7.587, 6.809, 13.053], [7.655, 8.529, 9.493], [3.546, 9.453, 10.294], [5.966, 4.438, 9.925], [6.309, 1.82, 20.478], [3.558, 1.579, 8.019], [3.666, 2.724, 5.56], [4.241, 4.388, 15.655], [4.911, 9.837, 9.57], [8.338, 6.653, 15.518], [4.324, 0.111, 5.945], [2.386, 6.914, 6.166], [5.187, 4.408, 6.617], [7.48, 7.823, 8.052], [8.752, 7.536, 12.158], [4.714, 9.126, 6.49], [2.556, 3.998, 7.473], [2.333, 7.612, 11.693], [9.026, 10.139, 13.899], [9.992, 4.984, 12.349], [2.683, 7.974, 16.954], [6.7, 4.818, 6.994], [1.29, 4.928, 7.885], [8.268, 0.838, 13.13], [8.756, 9.786, 9.38], [6.359, 5.677, 24.452], [1.109, 8.431, 22.691], [2.909, 3.289, 19.282], [1.1, 5.703, 22.5], [9.855, 7.103, 20.682], [1.261, 2.075, 18.694], [1.261, 4.665, 18.813], [4.613, 8.432, 22.68], [4.611, 0.457, 22.494], [6.359, 0.426, 24.447], [6.688, 8.338, 16.916], [2.856, 5.678, 24.446], [9.861, 9.55, 22.989], [8.107, 1.714, 24.084], [2.845, 4.564, 20.88], [8.108, 6.962, 24.082], [1.134, 0.664, 20.342], [4.628, 9.834, 18.669], [8.075, 9.854, 18.898], [4.609, 1.715, 24.078], [4.607, 3.181, 22.689], [4.599, 0.659, 20.299], [6.343, 4.555, 20.78], [9.858, 8.115, 24.516], [4.518, 4.595, 18.891], [8.101, 0.752, 20.339], [6.356, 8.118, 24.503], [4.612, 5.959, 20.371], [4.608, 6.967, 24.073], [8.109, 7.33, 18.918], [6.356, 2.868, 24.513], [2.884, 1.838, 20.67], [1.104, 3.178, 22.688], [9.856, 5.673, 24.452], [8.115, 8.427, 22.691], [9.79, 8.548, 19.165], [9.854, 4.297, 22.982], [9.855, 2.866, 24.509], [0.914, 7.255, 18.752], [9.917, 4.55, 20.788], [8.107, 5.952, 20.419], [2.855, 4.299, 22.982], [9.886, 9.817, 20.817], [2.862, 8.117, 24.503], [2.758, 8.493, 18.932], [9.862, 0.425, 24.46], [9.772, 3.315, 19.044], [2.838, 7.079, 20.421], [2.856, 2.867, 24.509], [2.862, 9.55, 22.978], [8.114, 0.452, 22.504], [4.61, 5.702, 22.496], [4.703, 7.307, 18.689], [1.107, 1.714, 24.081], [2.863, 0.426, 24.445], [1.886, 3.115, 14.992], [0.938, 4.335, 12.382], [6.296, 9.8, 20.794], [6.379, 3.345, 19.018], [6.359, 4.299, 22.983], [8.105, 3.174, 22.689], [1.106, 6.964, 24.08], [9.909, 1.811, 20.48], [10.134, 3.552, 17.028], [8.106, 5.702, 22.5], [1.074, 5.96, 20.411], [4.51, 2.054, 18.654], [2.869, 9.799, 20.721], [1.104, 0.456, 22.5], [6.359, 3.674, 17.015], [6.365, 9.55, 22.978], [6.417, 8.508, 19.162], [1.073, 9.828, 18.778], [5.017, 0.27, 16.227], [3.03, 5.432, 11.291], [9.578, 8.302, 16.974], [9.205, 8.969, 12.725], [0.787, 1.562, 16.377], [4.593, 6.881, 16.356], [8.15, 4.625, 18.912], [0.371, 5.826, 16.756], [2.71, 0.386, 15.723], [6.325, 7.09, 20.641], [5.6, 2.194, 14.952], [10.072, 6.601, 12.214], [2.073, 10.158, 12.389], [4.408, 8.768, 14.991], [1.803, 2.072, 12.542], [7.946, 1.485, 11.035], [8.106, 2.118, 18.755], [3.41, 4.172, 13.155], [2.199, 8.979, 14.609]]}, "structure_after_r2SCAN": {"cell_angstrom": [10.5, 10.5, 30.0], "elements": "O O Si O O O O Si O O O Si O O O Si O Si Si O O O O O O O Si O Si Si O O O Si O O Si O Si O Si O O O O Si O O Si O Si O O O O Si O O Si O O Si Si O O Si Si O Si Si O O O O Hf O O O O O O O O O Hf Hf O Hf Hf O O Hf O Hf O O O Hf O Hf Hf O O O O O O Hf Hf O O O Hf Hf O O Hf O Hf O O Hf O O O Hf O O O O Hf Hf O Hf O O O Hf O O O O Hf Hf O Ac La O O La La O Ac O O O O O O La La O O La", "tags": "10001001100001100100101100100110101011111001100111110011100001001111001122121112221222121112211211212121222122111212121122221221111222112111212111111111111111111111", "positions_angstrom": [[6.353, 9.225, 10.135], [10.329, 9.98, 5.709], [3.38, 1.358, 6.412], [6.757, 5.049, 8.606], [0.845, 9.306, 10.113], [6.169, 8.656, 5.909], [4.841, 9.188, 8.091], [8.091, 8.06, 15.954], [6.446, 4.689, 14.371], [3.032, 5.545, 5.484], [8.821, 7.913, 5.785], [7.364, 7.682, 6.452], [7.902, 3.769, 6.637], [8.279, 7.446, 10.479], [2.956, 2.276, 10.576], [0.332, 0.782, 6.527], [10.494, 8.426, 7.817], [4.067, 2.142, 9.452], [10.331, 9.633, 8.906], [9.469, 2.91, 8.633], [9.284, 4.504, 10.857], [4.723, 3.605, 9.233], [5.205, 5.628, 10.727], [5.207, 0.938, 9.789], [10.488, 4.592, 6.929], [1.016, 7.548, 5.518], [10.213, 3.474, 9.992], [3.54, 8.05, 6.146], [9.413, 3.357, 7.072], [7.731, 5.576, 14.029], [7.993, 9.266, 14.836], [0.295, 0.471, 8.131], [10.361, 2.143, 10.882], [10.304, 8.426, 6.187], [10.386, -0.089, 14.327], [1.853, 0.997, 6.092], [2.173, 9.088, 11.088], [9.014, 4.648, 13.579], [2.867, 4.239, 14.495], [2.272, 5.727, 14.821], [5.68, 3.444, 15.223], [9.912, 2.078, 6.205], [6.963, 6.157, 6.149], [6.806, 3.372, 10.742], [0.949, 4.482, 9.419], [3.625, 4.202, 6.25], [1.872, 6.428, 7.649], [7.493, 6.676, 12.845], [7.666, 8.521, 9.48], [3.556, 9.413, 10.258], [5.953, 4.468, 9.924], [6.269, 1.609, 20.125], [3.558, 1.579, 8.019], [3.666, 2.724, 5.56], [4.204, 4.208, 15.475], [4.926, 9.824, 9.572], [8.18, 6.496, 15.306], [4.324, 0.111, 5.945], [2.386, 6.914, 6.166], [5.187, 4.408, 6.617], [7.48, 7.823, 8.052], [8.675, 7.464, 12.045], [4.714, 9.126, 6.49], [2.556, 3.998, 7.473], [2.305, 7.595, 11.668], [8.93, 10.053, 13.738], [9.974, 4.98, 12.274], [2.685, 7.854, 16.637], [6.7, 4.818, 6.994], [1.29, 4.928, 7.885], [8.18, 0.828, 13.099], [8.758, 9.779, 9.368], [6.331, 5.455, 24.088], [1.08, 8.209, 22.327], [2.885, 3.083, 18.931], [1.072, 5.481, 22.136], [9.826, 6.882, 20.325], [1.212, 1.876, 18.4], [1.254, 4.46, 18.435], [4.584, 8.211, 22.316], [4.583, 0.236, 22.131], [6.331, 0.205, 24.083], [6.611, 8.19, 16.646], [2.828, 5.456, 24.082], [9.833, 9.329, 22.625], [8.079, 1.492, 23.72], [2.822, 4.347, 20.515], [8.079, 6.741, 23.718], [1.099, 0.455, 20.002], [4.598, 9.627, 18.338], [8.058, 9.645, 18.552], [4.58, 1.494, 23.714], [4.579, 2.96, 22.325], [4.564, 0.456, 19.946], [6.314, 4.34, 20.421], [9.83, 7.894, 24.152], [4.507, 4.384, 18.528], [8.066, 0.527, 19.998], [6.328, 7.896, 24.14], [4.586, 5.741, 20.018], [4.58, 6.746, 23.709], [8.069, 7.121, 18.568], [6.328, 2.646, 24.149], [2.86, 1.631, 20.32], [1.076, 2.957, 22.325], [9.828, 5.452, 24.088], [8.086, 8.206, 22.327], [9.768, 8.331, 18.825], [9.826, 4.076, 22.618], [9.827, 2.644, 24.145], [0.892, 7.05, 18.401], [9.896, 4.334, 20.426], [8.072, 5.738, 20.057], [2.827, 4.077, 22.618], [9.862, 9.597, 20.466], [2.834, 7.896, 24.139], [2.73, 8.287, 18.616], [9.834, 0.204, 24.097], [9.724, 3.085, 18.727], [2.804, 6.861, 20.087], [2.828, 2.645, 24.145], [2.833, 9.328, 22.614], [8.086, 0.23, 22.14], [4.582, 5.481, 22.132], [4.66, 7.104, 18.378], [1.079, 1.492, 23.717], [2.835, 0.204, 24.082], [1.806, 3.059, 14.834], [0.917, 4.337, 12.299], [6.275, 9.598, 20.448], [6.347, 3.118, 18.67], [6.33, 4.077, 22.619], [8.077, 2.953, 22.325], [1.077, 6.743, 23.716], [9.87, 1.587, 20.159], [10.068, 3.297, 16.723], [8.078, 5.48, 22.136], [1.05, 5.742, 20.044], [4.476, 1.837, 18.298], [2.83, 9.587, 20.367], [1.076, 0.234, 22.136], [6.371, 3.326, 16.65], [6.337, 9.329, 22.614], [6.378, 8.302, 18.842], [1.033, 9.642, 18.418], [4.999, 0.09, 15.909], [3.018, 5.401, 11.251], [9.547, 8.12, 16.65], [8.999, 8.972, 12.479], [0.74, 1.313, 16.146], [4.575, 6.715, 16.047], [8.118, 4.412, 18.55], [0.29, 5.579, 16.408], [2.664, 0.244, 15.38], [6.296, 6.875, 20.305], [5.462, 2.038, 14.523], [10.04, 6.612, 12.258], [2.08, 10.144, 12.299], [4.38, 8.521, 14.638], [1.772, 1.976, 12.5], [7.835, 1.482, 11.044], [8.077, 1.892, 18.433], [3.402, 3.994, 12.987], [2.173, 8.749, 14.369]]}, "run_times": ["melt and quench of 2 cells with the learned potential PET-MAD, 64 runs (164 atoms): 1,995 to 6,386 s each on 4 vCPUs (AMD EPYC, Intel Xeon).", "r²SCAN relaxation, 128 runs (164 atoms): 280 to 3,078 s each on 16 vCPUs (AMD EPYC, Intel Xeon).", "HSE06 single point, 4 runs (164 atoms): 790 to 1,304 s each on 16 vCPUs (AMD EPYC, Intel Xeon)."]}